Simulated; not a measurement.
{"formula": "BiSe2", "space_group": "C2/m", "property": "one free layer's structure and bands, and the energy to peel it off the crystal", "method": {"name": "r²SCAN+rVV10, with HSE06 for the gap that is marked so", "program": "dft", "known_error": "In our tests its exfoliation energies lay within the wide scatter of measurements for three crystals and 35% under the one measurement for a fourth, the gaps of 11 monolayers were on average a fifth narrower than tunnelling spectra give on a substrate (which itself narrows them), and the ionisation energies of three dichalcogenides were within 0.15 eV of the usual values on a substrate, so that with the narrow gaps their affinities came out 0.4 to 0.6 eV too large, while wide-gap BN's ionisation energy was 1.5 eV too small. Those tests were all without HSE06."}, "notes": ["Here k is in the reciprocal vectors of the layer's cell.", "The layer's other figures leave out spin–orbit coupling.", "The shortest contact between the crystal's layers is Se–Se.", "The layer was relaxed with about 14 Å of vacuum between its images, keeping its symmetry, and wasn't tested for distortions or unstable vibrations. Its cell is converged to about 0.3% by its stress, with any steps made between relaxations in fixed cells.", "The space group and the ground state are the bulk crystal's, as are the sizes of the errors in the later notes, though their warnings about the method hold for the layer too.", "The remaining notes are on the crystal's structure and ground state.", "A crystal with this formula and space group has been made, but this one began from another, predicted structure, and needn't have the same arrangement of atoms.", "The ground state's two gaps alone don't show whether spin–orbit coupling has inverted the bands.", "Without spin–orbit coupling, the gap in r²SCAN+rVV10 of a compound of Pb, Bi or Po can be far wider than the real one, as it is in PbTe and Bi₂Te₃.", "With spin–orbit coupling a gap in r²SCAN+rVV10 is usually too narrow, unless the bands are inverted, so it needn't be nearer the real one than the gap without."], "caution": "Some of these results are doubtful; see the notes after them.", "structure": {"free_layer": {"layer_group_in_its_standard_setting": "c2/m11", "cell": {"a": 4.225, "b": 7.659, "gamma": 106.01}, "columns": ["element", "x", "y", "height_Å"], "atoms": [["Bi", 0.1693, 0.3386, -1.188], ["Bi", 0.8307, 0.6614, 1.188], ["Se", 0.8132, 0.6263, -1.422], ["Se", 0.5274, 0.0549, -1.096], ["Se", 0.4726, 0.9451, 1.096], ["Se", 0.1868, 0.3737, 1.422]], "relaxed_in": "r²SCAN+rVV10"}, "bulk_crystal": {"cell": {"a": 10.944, "b": 4.174, "c": 9.276, "beta": 127.7}, "sites": [["Bi", "4i", 0.0419, 0, 0.3251], ["Se", "4i", 0.3126, 0, 0.3795], ["Se", "4i", 0.4181, 0, 0.0426]], "relaxed_in": "r²SCAN+rVV10", "starting_structure": "a calculated one from the Alexandria database"}}, "values": {"exfoliation_energy_meV_per_Å2": 35.7, "exfoliation_energy_meV_per_atom": 182, "layer_band_gap_eV": 1.12, "layer_gap_is_direct": false, "layer_least_direct_gap_eV": 1.44, "layer_valence_top_at": "a point near k = (0.33, −0.17)", "layer_conduction_bottom_at": "Γ", "layer_band_gap_hse06_eV": 1.56, "layer_band_gap_with_spin_orbit_eV": 0.78, "layer_ionisation_energy_eV": 4.69, "layer_electron_affinity_eV": 3.57, "layer_magnetic_order": "none", "layer_thickness_between_outermost_nuclei_Å": 2.84, "layer_strain_when_freed_percent": {"least": 0.3, "greatest": 1.2}, "layer_spacing_in_the_crystal_Å": 5.47, "shortest_contact_between_layers_Å": 3.26}, "ground_state": {"method": "r²SCAN+rVV10", "program": "dft", "energy_above_hull_meV_per_atom": 41, "magnetic_order": "none"}, "notes_on_the_results": {"notes": ["Where the edges lie is less sure than the gap, since other valleys may come close.", "In HSE06, by the DFT code, at the same positions and without spin–orbit coupling, the layer's gap is 1.56 eV, indirect by 0.34 eV. The crystal's gap in HSE06 is 0.79 eV.", "In the DFT code's r²SCAN+rVV10, the layer's gap is 0.78 eV with spin–orbit coupling and 1.12 eV without.", "The remaining notes are on the crystal's structure and ground state.", "Another structure of this formula, one from the Materials Project in space group C2/m too but with its atoms arranged differently, lies 26 meV per atom below the crystal."]}, "run_times": {"this_property": ["r²SCAN+rVV10 single point, 6 runs (6 atoms): from 9 s (15 k-points, cell with vacuum) to 20 s (224 k-points) on 4 vCPUs (AMD EPYC), summing to 94 s.", "r²SCAN+rVV10 single point, 5 runs (6 atoms, 224 k-points): 7 to 9 s each on 16 vCPUs (AMD EPYC), summing to 41 s.", "r²SCAN+rVV10 relaxation in a fixed cell, 4 runs (6 atoms, 32 k-points, cell with vacuum, 6 steps): 9 to 11 s each on 16 vCPUs (AMD EPYC), summing to 39 s.", "r²SCAN+rVV10 single point with band energies, 4 runs (6 atoms, 18 k-points, cell with vacuum): from 8 s (bands at 50 k-points) to 9 s (bands at 51 k-points) on 16 vCPUs (AMD EPYC), summing to 35 s.", "r²SCAN+rVV10 single point with band energies, 4 runs (6 atoms, 18 k-points, cell with vacuum): from 11 s (bands at 8 k-points) to 20 s (bands at 30 k-points) on 4 vCPUs (AMD EPYC), summing to 63 s.", "HSE06 single point with band energies (6 atoms, 40 k-points, bands at 5 k-points, cell with vacuum): 23 s on 32 vCPUs (AMD EPYC).", "HSE06 single point with band energies (6 atoms, 108 k-points, bands at 9 k-points): 33 s on 16 vCPUs (AMD EPYC).", "r²SCAN+rVV10+SOC single point with band energies, 2 runs (6 atoms, 15 k-points, cell with vacuum): 12 s (bands at 15 k-points) and 14 s (with a search for the band edges over many further k-points) on 16 vCPUs (AMD EPYC).", "Together these used 69 vCPU-minutes."]}}